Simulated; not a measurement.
{"formula": "Rh4Si3As", "space_group": "Pm", "property": "orbital make-up of the electronic states", "method": {"name": "r²SCAN, with Löwdin's projections of the states", "program": "our DFT code", "known_error": "In our tests on 61 crystals, our DFT code and VASP agreed within 0.05 eV on a centre and 1 point on a share nine times in ten, but another choice of orbitals often changes a share by 10 to 60% of itself, and typically moves a centre by 0.1 eV, or by 0.3 for an early metal's d and 0.7 for a metal's p."}, "notes": ["Our DFT code projects the states on free atoms' orbitals, made orthogonal by Löwdin's method, and our own script averages over energy, so counts and shares are approximate.", "A shell's centre is the mean energy of the middle 80% of its filled states, over all its element's atoms, and its marks are the means around their 10% and 90% points. Its count includes its share of the bonds, so a formally empty shell has one too.", "Energies are from the Fermi level, and states are counted down to −12 eV, or −17 for Si 3p, As 4s and As 4p. A shell may have gaps between its marks, so its centre is a mean and needn't be a level. Weight in a distant band can pull a mark far out, and the centre too.", "Densities of states are of both spins, and are converged to about 5%, except beside narrow peaks and in dips. Those at the Fermi level are averaged over about 0.1 eV, so beside a steep edge they take in its tail.", "The rest of the states lies in shells that aren't named, such as most elements' outer s, or in no orbital, as between the atoms. Most metals' empty p shells aren't projected on, so their neighbours' counts and shares take in part of that weight."], "structure": {"cell": {"a": 5.501, "b": 3.333, "c": 6.219, "beta": 90.12}, "sites": [["Rh", "1a", 0, 0, 0], ["Rh", "1a", 0.4958, 0, 0.9009], ["Rh", "1b", 0.5001, 0.5, 0.4899], ["Rh", "1b", 1.002, 0.5, 0.3968], ["Si", "1a", 0.1943, 0, 0.6205], ["Si", "1a", 0.6804, 0, 0.2623], ["Si", "1b", 0.3186, 0.5, 0.1284], ["As", "1b", 0.821, 0.5, 0.7649]], "relaxed_in": "r²SCAN", "starting_structure": "a calculated one from the Open Quantum Materials Database"}, "values": {"filled_shells": {"Rh 4d": {"electrons_per_atom": 8.3, "centre_eV": -3.14, "lower_mark_eV": -5.7, "upper_mark_eV": -1.1}, "Si 3p": {"electrons_per_atom": 2.6, "centre_eV": -4.08, "lower_mark_eV": -7.6, "upper_mark_eV": -1.1}, "As 4s": {"electrons_per_atom": 1.6, "centre_eV": -12.15, "lower_mark_eV": -13.4, "upper_mark_eV": -5.8}, "As 4p": {"electrons_per_atom": 3.3, "centre_eV": -4.75, "lower_mark_eV": -7.6, "upper_mark_eV": -1.4}}, "states_at_the_fermi_level_per_eV_per_atom": 0.19, "mean_states_per_eV_per_atom_in_ranges_from_the_fermi_level": {"−1.5 to 0 eV": 0.63, "−0.3 to 0 eV": 0.22, "0 to 0.3 eV": 0.16, "0 to 1.5 eV": 0.25}, "shares_at_the_fermi_level_percent": {"Rh 4d": 57, "Si 3p": 24, "As 4p": 8, "As 4s": 1, "the rest": 10}, "states_at_the_fermi_level_per_eV_per_atom_of_its_element": {"Rh 4d": 0.21, "Si 3p": 0.12, "As 4s": 0.02, "As 4p": 0.12}}, "ground_state": {"method": "r²SCAN", "program": "our DFT code", "energy_above_hull_meV_per_atom": 22, "magnetic_order": "none"}, "notes_on_the_results": {"notes": ["Within 1.5 eV of the Fermi level the density of states, per eV and atom and averaged over about 0.1 eV, is highest (1.13) at −1.45 eV. Within 1.5 eV of the Fermi level it is lowest (0.16) at +0.35 eV."]}, "run_times": {"this_property": ["Our DFT code, r²SCAN single point with density of states (8 atoms, 462 k-points, 2,640-point k-mesh for the density of states): 54 s on 16 vCPUs (AMD EPYC)."]}}